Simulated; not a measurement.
{"formula": "Li2In2SiSe6", "space_group": "Cc", "property": "point defect", "of": {"defect": "Cr on Li's site", "site": ["Li", "4a", 0, 0.1016, 0]}, "method": {"name": "DD-RSH-CAM supercell at one k-point, with the atoms held where r²SCAN+rVV10 left them after a search in PBEsol, and corrected for its size", "program": "Our DFT code for the hybrid's energies, with VASP 6.6.1 for the search and the defect's orbitals, our DFT code for the band gap and the permittivities, and pydefect 0.10.1 for the correction", "known_error": "Only four levels of V to Ni in semiconductors were checked, which were 0.5 eV from measured ones on average and up to 1.2. Those checks against measurement, and any on this hybrid's levels in the notes, took its energies from VASP, and weren't repeated with our DFT code's, which are used here."}, "notes": ["Charges from +3 to −3 were calculated, in a supercell of 66 atoms whose images lie 12.6 Å apart. There, at one mean-value k-point, away from Γ, VASP relaxed 44 defect structures with PBEsol, and then, with r²SCAN+rVV10, the best at each charge that the defect held. A relaxation stops, often at its first step in the second functional, once it is predicted to gain under 4 meV more in the first or 8 meV in the second, and that gain is counted. One that runs out of steps may have up to 50 meV left. The size correction (after Kumagai and Oba) uses a static permittivity of 8.8 to 10.7 by axis. Of two sites it is on the one that is lowest at a charge of +3, by 0.18 eV in PBEsol. Its other charges were started only there, and on another site its levels may differ.", "Where Cr has a partly filled d or f shell, its levels are less sure, since its structures and spins come from semilocal functionals, and a hybrid too can misplace such a shell.", "Only the nearest neighbours are listed, so longer bonds may be left out.", "The remaining notes are on the crystal's structure and ground state.", "The gap in r²SCAN+rVV10 is typically 20 to 30% too narrow, by our tests."], "values": {"host_band_gap_eV": 3.0, "stable_charges": [1, 0], "transition_levels": [{"charges": "+1/0", "above_valence_band_eV": 2.47, "below_conduction_band_eV": 0.52}]}, "structure": {"cell": {"a": 12.67, "b": 7.368, "c": 12.614, "beta": 109.92}, "sites": [["Li", "4a", 0, 0.1016, 0], ["Li", "4a", 0.2102, 0.3007, 0.6654], ["In", "4a", 0.0222, 0.4035, 0.3127], ["In", "4a", 0.3441, 0.0674, 0.0095], ["Si", "4a", 0.2749, 0.2328, 0.2516], ["Se", "4a", 0.0178, 0.2544, 0.4978], ["Se", "4a", 0.1979, 0.2638, 0.0627], ["Se", "4a", 0.2044, 0.0191, 0.8029], ["Se", "4a", 0.2305, 0.4795, 0.335], ["Se", "4a", 0.3959, 0.2364, 0.6222], ["Se", "4a", 0.4635, 0.2485, 0.3021]], "relaxed_in": "r²SCAN+rVV10", "starting_structure": "a measured one from the Crystallography Open Database"}, "ground_state": {"method": "r²SCAN+rVV10", "program": "our DFT code", "energy_above_hull_meV_per_atom": 0, "magnetic_order": "none"}, "notes_on_the_results": {"notes": ["VASP then ran DD-RSH-CAM on seven of the defect's structures and on the perfect cell, with the atoms held. Those are the states that were stable in r²SCAN or might become so, with any other spin that lay lowest in PBEsol but that neither of the two could hold, and the hybrid hasn't tested any other charge. The valence-band top is the perfect cell's highest level, moved by r²SCAN's step from its k-point to the true top, and the gap of 3.0 eV is DD-RSH-CAM's by our DFT code. DD-RSH-CAM's share of exact exchange falls from 100% at short range to 18% at long range, which is the inverse of the crystal's electronic permittivity, and is half way between at 0.4 Å. Our DFT code then ran each of VASP's DD-RSH-CAM supercells again, with its own PAW files, starting from VASP's spins, and sought no other spin. The hybrid's energies and forces, the potentials for its size corrections and the perfect cell's levels are all our DFT code's. VASP's runs give only the shapes and heights of the defect's orbitals, which decide whether a state counts, and the atoms' shares of the spin.", "As the Fermi level rises through the gap, the defect's charge goes from +1 to 0. (+1/0) lies 2.47 eV above the valence-band top and 0.52 eV below the conduction-band bottom. No negative state was found to be stable in the gap (though the crossing (0/−1) lies only 0.09 eV inside the conduction band).", "Counting from the valence-band top, the study from r²SCAN+rVV10's energies, in HSE06's gap of 2.5 eV, has (+2/+1) at 0.25 eV; (+1/0) at 1.71 eV. That puts (+2/+1) 2.21 eV and (+1/0) 0.75 eV below HSE06's conduction-band bottom.", "At a charge of +1, with four unpaired electrons and 96% of the atoms' spin on one Cr, it has 5 Se at 2.61 to 2.79 Å, where Li had 4 Se at 2.63 Å, and lies 0.4 Å off the site. At a charge of 0, with five unpaired electrons and 95% of the atoms' spin on one Cr, it has 5 Se at 2.58 to 3.05 Å, where Li had 4 Se at 2.63 Å.", "In DD-RSH-CAM some of the charge is in a band at a charge of +3, so that state is left out."]}, "run_times": {"this_property": ["Our DFT code, r²SCAN DFPT permittivity and Born charges with their ground state (22 atoms, 30 k-points, further k-points of its own for the field's response): 79 s on 16 vCPUs (AMD EPYC).", "Our DFT code, RPA@r²SCAN dielectric matrix at one q-point with its ground state (22 atoms, 3 k-points, 2,309 empty bands, 100 eV screening cutoff): 2.0 min on 16 vCPUs (AMD EPYC).", "Our DFT code, DD-RSH-CAM single point (22 atoms, 24 k-points): 2.0 min on 32 vCPUs (AMD EPYC).", "Our DFT code, r²SCAN single point (22 atoms, 24 k-points): 23 s on 4 vCPUs (AMD EPYC).", "Our DFT code, r²SCAN single point (22 atoms, 75 k-points): 15 s on 16 vCPUs (AMD EPYC).", "Our DFT code, r²SCAN single point with band energies (22 atoms, 24 k-points, bands at 54 k-points): 36 s on 16 vCPUs (Intel Xeon).", "Our DFT code, r²SCAN single point with band energies (22 atoms, 24 k-points, bands at 5 k-points): 22 s on 4 vCPUs (AMD EPYC).", "Our DFT code, HSE06 single point (22 atoms, 24 k-points): 2.8 min on 32 vCPUs (Intel Xeon).", "Our DFT code, r²SCAN single point with band energies (22 atoms, 32 k-points, bands at 4 k-points): 57 s on 4 vCPUs (Intel Xeon).", "Our DFT code, r²SCAN DFPT Γ-point phonons, permittivity and Born charges with their ground state (22 atoms, 30 k-points, further k-points of its own for the field's response): 7.0 min on 16 vCPUs (Intel Xeon).", "pydefect, finite-size charge corrections, 57 runs: 1 to 4 s each on 4 vCPUs, summing to 2.1 min.", "Our DFT code, DD-RSH-CAM single point of a supercell, 8 runs (66 atoms, 1 k-point): from 8.7 min to 46 min (spin-polarised) on 4 vCPUs (Intel Xeon), summing to 2.6 h.", "Its runs, timed or not, include those on the perfect crystal, and the semilocal search for the defect's structures."]}}